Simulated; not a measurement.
{"formula": "C8H14B2F8N2", "space_group": "P2_1/c", "property": "band gap", "method": {"name": "HSE06, without phonons or spin–orbit coupling, but for the values that name the coupling", "program": "dft", "known_error": "In our tests on crystals of molecules or rare-gas atoms, HSE06's gap was 2 to 4.6 eV narrower than our G₀W₀'s and 3.8 narrower than one measured band gap, though 0.3 above one edge of absorption."}, "notes": ["Coordinates of k are in the reciprocal axes of the conventional cell."], "structure": {"cell": {"a": 9.204, "b": 5.946, "c": 13.474, "beta": 121.24}, "sites": [["C", "4e", 0.0572, 0.1326, 0.0948], ["C", "4e", 0.0966, 0.5233, 0.4523], ["C", "4e", 0.3044, 0.0996, 0.5078], ["C", "4e", 0.3161, 0.2253, 0.0937], ["H", "4e", 0.1052, 0.2383, 0.1706], ["H", "4e", 0.1751, 0.5368, 0.4146], ["H", "4e", 0.1989, -0.0142, 0.4842], ["H", "4e", 0.2878, 0.1761, 0.429], ["H", "4e", 0.3442, 0.2006, 0.6755], ["H", "4e", 0.4108, 0.0967, 0.111], ["H", "4e", 0.4229, 0.0049, 0.5501], ["B", "4e", 0.2127, 0.6998, 0.2458], ["N", "4e", 0.151, 0.3934, 0.5461], ["F", "4e", 0.129, 0.6242, 0.1302], ["F", "4e", 0.0934, 0.7092, 0.7693], ["F", "4e", 0.2952, 0.5159, 0.3202], ["F", "4e", 0.3316, 0.636, 0.7619]], "relaxed_in": "r²SCAN+rVV10", "starting_structure": "a measured one from the Crystallography Open Database"}, "values": {"band_gap_eV": 4.59, "gap_type": "direct", "valence_top_at": "zone-boundary point k = (0.5, 0, 0)", "conduction_bottom_at": "zone-boundary point k = (0.5, 0, 0)", "least_direct_gap_eV": 4.59, "band_gap_with_spin_orbit_eV": 4.59}, "ground_state": {"method": "r²SCAN+rVV10", "program": "dft", "energy_above_hull_meV_per_atom": 162, "band_gap_eV": 3.7, "magnetic_order": "none"}, "notes_on_the_results": {"notes": ["Spin–orbit coupling doesn't change the gap in r²SCAN on this structure, and so is taken not to change HSE06's.", "The remaining notes are on the crystal's structure and ground state.", "Its volume ends 7% smaller than in the measured structure from which it began. The calculation leaves out thermal and zero-point expansion."]}, "run_times": {"this_property": ["HSE06 single point with band energies (68 atoms, 12 k-points, bands at 6 k-points): 40 s on 16 vCPUs (AMD EPYC).", "r²SCAN single point, 2 runs (68 atoms): 11 s (18 k-points) and 31 s (72 k-points) on 16 vCPUs (Intel Xeon).", "r²SCAN single point with band energies, 3 runs (68 atoms, 18 k-points): from 15 s (bands at 17 k-points) to 24 s (bands at 45 k-points) on 16 vCPUs (Intel Xeon), summing to 62 s.", "r²SCAN+SOC single point with band energies (68 atoms, 18 k-points, with a search for the band edges over many further k-points): 41 s on 16 vCPUs (Intel Xeon).", "Together these used 49 vCPU-minutes.", "Of these, the runs added for a study of the band edges with spin–orbit coupling (methods run: r²SCAN, r²SCAN+SOC) used 39 vCPU-minutes.", "A calculation may also rest on runs that weren't added for it."]}}